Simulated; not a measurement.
{"material": "amorphous In₆Se₆₇S₂₇", "nominal_atomic_percent": {"In": 6.0, "S": 27.0, "Se": 67.0}, "how_its_cells_were_made": "A learned potential (a NEP) cooled 6 melts of about 100 atoms (starting temperature 1200 K) at 0.7 K/ps, under 0.3 GPa, and another, PET-MAD, annealed them. VASP, in r²SCAN+rVV10 without spin, then relaxed each glass's atoms and volume at 0 K. The melts were cooled under a load, which was chosen to bring six trial glasses near their measured densities. So fast a quench leaves more disorder than a real glass has, and the composition may really crystallise or unmix.", "cells": 6, "density": {"method": "The volume that VASP's r²SCAN+rVV10 gave after the learned potential's quench.", "known_error": "It was about 4% under the measured density in 32 chalcogenide glasses and films.", "g_per_cm3": 3.83}, "thermal_conductivity": {"method": "Calculated by the harmonic theory of Allen and Feldman, in r²SCAN+rVV10 without spin, by our plane-wave PAW DFT code. That relaxed each cell's atoms again at its volume, to 0.003 eV/Å, and found its force constants by perturbation theory, at 300 eV and Γ. They were interpolated to 4×4×4 wavevectors, with the long-ranged forces of the Born charges. Those forces are left out in cells 1, 3, 4 and 6, where the filled and empty levels at that k-point, which may be a defect's, lie within 0.5 eV, and the levels there are smeared by 0.05 eV. A mode's diffusivity sums its couplings to the others by the heat flux, and we gave that sum's delta function a Gaussian's standard deviation of 0.38 to 0.4 meV, which is four spacings of the lower half of the modes. The modes have Bose–Einstein statistics, and the structure is frozen at every temperature. Anharmonicity, the long free paths of sound waves, any electrons' heat and a film's interfaces are left out.", "known_error": "It usually reads low, and it failed its check on changes. For about 35 chalcogenide glasses and films at room temperature, it gave a median of about 0.75 of the measured value, and 0.6 to 1.15 for eight in ten. Most bulk selenides read about 0.7, as did Ge₂Sb₂Te₅, the best-measured film, while one laboratory's films and two Te-rich glasses mostly read high. It followed the changes among bulk Ge–Ga–Se glasses, but among like tellurides it did worse than assuming none. Other temperatures are unchecked, and many such glasses soften or crystallise below 600 K.", "numerical_tests": "In tests on about ten chalcogenide cells, another k-point moved the value at 300 K by up to 4%, and the recommended 500 eV by about 1% at most. Leaving out the Born charges' forces lowered it by 2 to 6%. VASP's force constants, with our own sum, gave 7% more in one cell. Twice the atoms moved GeSe₂'s by −1 ± 3%.", "cautions": ["Some of these results are doubtful; see the notes after them."], "at_300_k_w_per_m_k": 0.131, "its_standard_error_over_the_cells": 0.003, "by_cell_at_300_k_w_per_m_k": {"1": 0.137, "2": 0.125, "3": 0.121, "4": 0.131, "5": 0.135, "6": 0.134}, "thermal_diffusivity_at_300_k_mm2_per_s": 0.1, "by_temperature_w_per_m_k": {"100 K": 0.122, "150 K": 0.127, "200 K": 0.129, "250 K": 0.13, "300 K": 0.131, "400 K": 0.131, "500 K": 0.131, "600 K": 0.132}, "notes_on_the_results": {"cautions": ["In cells 1, 3 and 5, some interpolated modes away from Γ are imaginary, and are left out."]}}, "minimum_thermal_conductivity": {"method": "Cahill and Pohl's formula, for comparison, with the speeds of sound from Voigt's averages of VASP's r²SCAN+rVV10 elastic constants. For those a learned potential proposed how the ions follow a strain.", "known_error": "It reads high. For about 35 chalcogenides, the value at 300 K was a median 1.3 times the measured one, and 1.1 to 2.1 for eight in ten. Such cells' Young's moduli average about 14% under the measured ones, so the speeds are probably a little low.", "longitudinal_and_transverse_speeds_km_per_s": [2.11, 1.12], "at_300_k_w_per_m_k": 0.25, "at_high_temperature_w_per_m_k": 0.25}, "thermodynamics": {"method": "Our harmonic sums over the same r²SCAN+rVV10 modes of our DFT code, at constant volume.", "known_error": "They weren't checked against measurements. They leave out anharmonicity, expansion, the glass transition and the configurational entropy.", "heat_capacity_j_per_g_k": {"100 K": 0.246, "150 K": 0.293, "200 K": 0.318, "250 K": 0.332, "300 K": 0.341, "400 K": 0.351, "500 K": 0.355, "600 K": 0.358}, "vibrational_entropy_at_300_k_j_per_k_and_mole_of_atoms": 41.5, "zero_point_energy_mev_per_atom": 28.7}, "vibrations": {"method": "Our sums over the same harmonic r²SCAN+rVV10 modes and Allen–Feldman diffusivities of our DFT code, with the cells pooled. A participation ratio is 1 where all atoms share a mode's energy equally.", "known_error": "They weren't checked against measurements. In four cells of various glasses, VASP's wavenumbers agreed within about 5 cm⁻¹ (root mean square). So small a cell describes the lowest band poorly, and overstates a localised mode's participation ratio.", "columns": ["per cent of the modes", "their mean diffusivity in mm²/s", "per cent of the conductivity at 300 K", "their mean participation ratio at Γ", "per cent of the infrared intensity at Γ, by the Born charges of cells 2 and 5"], "by_wavenumber_per_cm": {"0 to 50": [19.5, 0.266, 55.5, 0.45, 2.7], "50 to 100": [24.2, 0.13, 33.4, 0.4, 7.1], "100 to 150": [13.9, 0.052, 7.6, 0.23, 9.7], "150 to 200": [9.7, 0.015, 1.5, 0.1, 16.7], "200 to 250": [10.7, 0.011, 1.2, 0.08, 24.8], "250 to 300": [7.7, 0.007, 0.5, 0.06, 15.3], "300 to 350": [5.9, 0.003, 0.2, 0.03, 16.0], "350 to 400": [6.1, 0.004, 0.2, 0.03, 5.6], "400 to 450": [1.1, 0.001, 0.0, 0.03, 0.9], "450 to 500": [1.0, 0.0, 0.0, 0.02, 1.1], "500 to 550": [0.1, 0.0, 0.0, 0.02, 0.0], "600 to 650": [0.1, 0.0, 0.0, 0.02, 0.0]}}, "run_times": ["r²SCAN+rVV10 relaxation, perturbation theory and Allen–Feldman sums in our DFT code, 4 runs (100 atoms): 815 to 1,090 s each on 16 vCPUs (AMD EPYC).", "r²SCAN+rVV10 relaxation, perturbation theory with a field and Allen–Feldman sums in our DFT code, 2 runs (100 atoms): 1,050 to 1,622 s each on 16 vCPUs (AMD EPYC)."]}